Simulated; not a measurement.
{"formula": "Ba2Mg3ZnGe4", "space_group": "P-4m2", "property": "Bader charges", "method": {"name": "r²SCAN, with Bader's analysis of the density", "program": "our DFT code", "known_error": "In our tests on over 100 crystals, our DFT code's and VASP's mean charges of an element differed by 0.01 e in the median, and by about 0.3 e at most, in perchlorates, where our DFT code's match a calculation with all the electrons."}, "notes": ["Sites are numbered by element in the order of the structure's list, and are given only where an element's atoms differ by 0.05 e or more.", "A Bader charge is not an oxidation state: in a salt it's usually smaller, and in an alloy it also counts how the atoms share the space.", "Our own script averages the atoms' charges, and gives any maximum of the density on a bond between two like atoms of a non-metal or metalloid to those atoms.", "Electrons between the atoms, as in an electride, count as an atom's unless the density has a maximum there."], "values": {"mean_charges_e": {"Ba": 1.2, "Mg": 1.5, "Zn": 0.07, "Ge": -1.74}, "charges_of_unlike_sites_e": {"Ge1": -1.52, "Ge2": -1.52, "Ge3": -1.96}, "mean_basin_volumes_Å3": {"Ba": 27.6, "Mg": 7.3, "Zn": 19.1, "Ge": 35.7}}, "structure": {"cell": {"a": 4.604, "c": 11.273}, "sites": [["Ba", "2g", 0, 0.5, 0.2457], ["Mg", "1a", 0, 0, 0], ["Mg", "2g", 0, 0.5, 0.6317], ["Zn", "1b", 0.5, 0.5, 0], ["Ge", "1c", 0.5, 0.5, 0.5], ["Ge", "1d", 0, 0, 0.5], ["Ge", "2g", 0, 0.5, 0.8705]], "relaxed_in": "r²SCAN", "starting_structure": "a calculated one from the Alexandria database"}, "ground_state": {"method": "r²SCAN", "program": "our DFT code", "energy_above_hull_meV_per_atom": 51, "magnetic_order": "none"}, "run_times": {"this_property": ["Our DFT code, r²SCAN single point with Bader charges (10 atoms, 384 k-points): 35 s on 4 vCPUs (AMD EPYC)."]}}